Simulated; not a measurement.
{"formula": "Ba2Ir2Zn", "space_group": "Immm", "property": "magnetic ground state among collinear orders", "method": {"name": "r²SCAN", "program": "dft", "known_error": "On metals with no moment on V to Ni or in an f shell in our tests, it told rightly whether a magnet has a net moment or is an antiferromagnet in 4 of 7, gave moments to 7 of 18 that have no magnetic order, and made weak magnets' moments several times too large. Its competing phases and elements may have used any of our builds. Put on one zero, their energies agreed within 0.13 meV per atom in nine of ten, but about one magnetic run in fifty ended in another state."}, "notes": ["The moments are spins alone, and a site's is that within a sphere whose radius is about 0.4 of its atom's shortest bond.", "The values with spin–orbit coupling rest on a further run, with no atom moved and the spins started along c. All the others leave it out.", "The magnetic orders were compared without spin–orbit coupling, which is strong on Ir, and can change which is lowest."], "caution": "Some of these results are doubtful; see the notes after them.", "structure": {"cell": {"a": 4.538, "b": 5.27, "c": 10.456}, "sites": [["Ba", "4i", 0, 0, 0.3096], ["Ir", "4g", 0, 0.2554, 0], ["Zn", "2b", 0, 0.5, 0.5]], "relaxed_in": "r²SCAN", "starting_structure": "a calculated one from the Alexandria database"}, "values": {"magnetic_order": "antiferromagnetic", "kind_of_order_is_decided_in_this_method": false, "net_moment_μB_per_formula_unit": 0.0, "site_moments_μB": {"Ir": [0.44, -0.44]}, "with_spin_orbit": {"sizes_of_spin_moments_μB": {"Ir": 0.31}}, "without_it_on_the_same_k_points": {"sizes_of_spin_moments_μB": {"Ir": 0.43}}, "list_of_orders": [{"order": "the ground state's order (spins opposed in none of the Ir–Ir pairs at 4.54 Å and all at 5.74 Å)", "energy_meV_per_magnetic_atom": -1.6}, {"order": "parallel spins (0.3 μB on Ir)", "energy_meV_per_magnetic_atom": 0}, {"order": "spins opposed in all of the Ir–Ir pairs at 4.54 Å and half at 5.74 Å (0.2 μB on Ir)", "energy_meV_per_magnetic_atom": 9.1}, {"order": "no moments", "energy_meV_per_magnetic_atom": 9.3}]}, "ground_state": {"method": "r²SCAN", "program": "dft", "energy_above_hull_meV_per_atom": 83}, "notes_on_the_results": {"notes": ["By their coarse meshes of k-points, the list's energies can be several meV off.", "The magnetic order is undecided, since the lowest states are too close to rank with confidence. One of them has a net moment of 0.8 μB per formula unit, and the values are for another. Spins are parallel out to 5.27 Å, and opposed in all of the Ir–Ir pairs at 5.70 Å and in all at 6.28 Å. The spins form alternating (001) layers, 5.2 Å apart. DFT often gives a metal weak moments that the real one lacks, so this one's may not be real.", "This is the lowest state found from 12 collinear starts. The list's distances and energies, per Ir, are from rougher runs with fewer k-points, on the structure relaxed from parallel spins. With the two compared states relaxed and with the full k-points, this state lies 3.3 meV per Ir below parallel spins."]}}